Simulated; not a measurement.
{"formula": "La9ScIn2", "space_group": "P4/mmm", "property": "Bader charges", "method": {"name": "r²SCAN, with Bader's analysis of the density", "program": "our DFT code", "known_error": "In our tests on over 100 crystals, our DFT code's and VASP's mean charges of an element differed by 0.01 e in the median, and by about 0.3 e at most, in perchlorates, where our DFT code's match a calculation with all the electrons."}, "notes": ["Sites are numbered by element in the order of the structure's list, and are given only where an element's atoms differ by 0.05 e or more.", "A Bader charge is not an oxidation state: in a salt it's usually smaller, and in an alloy it also counts how the atoms share the space.", "Our own script averages the atoms' charges, and gives any maximum of the density on a bond between two like atoms of a non-metal or metalloid to those atoms."], "caution": "Some of these results are doubtful; see the notes after them.", "values": {"mean_charges_e": null}, "structure": {"cell": {"a": 5.089, "c": 15.372}, "sites": [["La", "1a", 0, 0, 0], ["La", "2e", 0, 0.5, 0.5], ["La", "2g", 0, 0, 0.3333], ["La", "4i", 0, 0.5, 0.1684], ["Sc", "1c", 0.5, 0.5, 0], ["In", "2h", 0.5, 0.5, 0.3363]], "relaxed_in": "r²SCAN", "starting_structure": "a calculated one from the Alexandria database"}, "ground_state": {"method": "r²SCAN", "program": "our DFT code", "energy_above_hull_meV_per_atom": 30, "magnetic_order": "antiferromagnetic"}, "notes_on_the_results": {"notes": ["A run for this analysis departs from the ground state's: a moment differs by 0.24 μB. So one of the two isn't converged, or they are in different states. For that reason its figures, which follow, don't count as the crystal's values.", "Bader charges, in e, as each element's mean: La +0.37, Sc −0.02 and In −1.67.", "Where an element's atoms differ, their charges by site are: La1 −0.01, La2 +0.58, La3 +0.55 and La4 +0.28.", "The atoms' regions have mean volumes, in Å³, of: La 32.0, Sc 28.9 and In 40.8.", "The remaining notes are on the crystal's structure and ground state.", "DFT often gives a metal weak moments that the real one lacks, so this one's may not be real."]}, "run_times": {"this_property": ["Our DFT code, r²SCAN single point with Bader charges, 2 runs (12 atoms, 256 k-points, spin-polarised): 2.7 to 3.7 min each on 16 vCPUs (AMD EPYC)."]}}